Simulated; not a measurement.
{"material": "amorphous SiO₂/largely crystalline HfO₂ with an oxide layer of 50% Na and 50% Nb", "family": "dipole layers between amorphous silica and largely crystalline hafnia", "design": {"dopant": "Na", "codopant": "Nb", "share": 50}, "added_cations_1e14_per_cm2": {"Na": 3.63, "Nb": 3.63}, "method": "Learned potentials made this structure. NEP89 quenched the two films, and PET-MAD relaxed them, and then, with every mass set to 25 u, melted the middle of the stack at 5000 K, held it at 3200 K for 4.5 ps, cooled it to 1400 K in 9 ps and then to 100 K, and relaxed it. r²SCAN at 500 eV (PAW, Γ point, dipole correction) then relaxed it for up to 12 steps, towards 0.12 eV/Å. Atoms tagged 0 stayed where the potentials put them, and those tagged 2 moved as one body. The undoped stacks' and crystalline oxides' values were calculated beforehand in the DFT code, with the same PAW files. A threshold shift is the vacuum step of a blank, which is the same stack with a layer of HfO₂, less this stack's.", "check_against_measurements": "This method missed its check: for six elements, differences between mean shifts were 0.32 V off, where 0.25 was allowed and predicting no change gives 0.44. That supports a large change's direction, and not its size. The other quantities are unchecked. No measured shift was compared for Na. No measured shift was compared for Nb.", "limits": "There is no silicon channel, gate metal or fixed charge, and the layer was put at the interface by hand. The potentials have no explicit long-range electrostatics. PET-MAD's energies favour large dipoles more than r²SCAN's do, so it probably exaggerates differences between layers. The slab's free faces can set its gap. The melt's height is fixed by an assumed volume for each oxide, which the added thickness mostly repeats.", "note": "This is one small glass. Its step scatters from glass to glass by 0.6 to 1.2 V, depending on the layer, so only the mean of many is a prediction. A state's shares are as the DFT code divides it among the atoms, and another division would give other shares.", "zero_of_the_shifts": "The blank only adds HfO₂ to HfO₂, which should shift nothing, yet its vacuum step lies 0.26 ± 0.05 V from that of the stack with no layer, for an unknown cause. So the zero of these shifts is unsure by about that much, and those from the blank were mostly more negative than the measured ones.", "threshold_shift_of_all_cells_V": {"mean": -1.181, "standard_error": 0.086, "cells": 126, "mean_from_the_stack_with_no_layer": -0.92}, "r2SCAN": {"vacuum_step_hafnia_less_silica_eV": -0.529, "slab_gap_eV": 3.569, "highest_filled_state_shares": {"Si": 0.0, "O": 0.95, "Hf": 0.05, "Na": 0.0, "Nb": 0.0}, "lowest_empty_state_shares": {"Si": 0.01, "O": 0.31, "Hf": 0.07, "Na": 0.01, "Nb": 0.6}, "threshold_shift_V": -1.254, "largest_force_left_eV_per_angstrom": 0.076, "dopants": {"Na": {"effective_coordination_number": 3.68, "oxygen_bond_angstrom": 2.397, "share_of_its_oxygens_on_Si": 0.27, "share_of_its_oxygens_on_Hf": 0.8}, "Nb": {"effective_coordination_number": 4.72, "oxygen_bond_angstrom": 1.935, "share_of_its_oxygens_on_Si": 0.11, "share_of_its_oxygens_on_Hf": 0.79}}, "Si_O_Si_bridges": 45, "oxygens_on_one_Si": 6, "O_O_bonds": 0}, "structure_from_the_learned_potentials": {"cell_angstrom": [10.5, 10.5, 29.0], "elements": "Si Si Si O O Si O Si O O O O O Si O Si O Si O O O Si O O Si O O O O O Si Si Si O Si Si O Si O O O O Si O Si O O O O O Si Si O O O Si Si O O O Si O O Si O O O O O O O O O O Hf O Hf Hf Hf O O Hf O O O O O O Hf Hf O Hf Hf O O Hf Hf O O Hf Hf Hf O O O Hf O Hf O Hf Hf O O O O O Hf O O Hf O O O O O O O O O O Hf O O O O O Hf O O Hf O O O Hf O Na O O O Nb O O O Na Nb Nb O O Na Nb O Na O O", "tags": "01111111100001010101110111110010001100111110011111000000000100001001011121112222112112211221212212122121211122121112112211112121121122212122222111111111111111111111", "positions_angstrom": [[6.223, 4.49, 6.505], [6.077, 4.213, 9.611], [8.503, 2.649, 10.401], [4.452, 4.14, 12.643], [7.96, 7.213, 10.556], [1.138, 5.847, 10.695], [10.182, 6.117, 11.415], [9.246, 7.46, 11.539], [8.79, 7.674, 13.073], [4.187, 0.811, 5.855], [7.568, 8.087, 5.957], [6.368, 3.982, 8.033], [7.666, 4.291, 5.758], [3.009, 5.658, 15.779], [9.73, 7.758, 7.438], [4.63, 2.731, 11.838], [4.166, 2.169, 8.049], [7.187, 0.907, 12.116], [9.373, 4.705, 7.692], [8.482, 1.88, 11.813], [3.323, 1.739, 12.139], [3.372, 0.197, 11.552], [4.89, 8.663, 6.31], [7.436, 10.444, 13.331], [4.794, 8.118, 12.465], [5.801, 5.782, 9.884], [5.56, 8.088, 11.016], [7.053, 10.491, 10.767], [3.679, 10.112, 8.148], [10.27, 10.38, 7.165], [7.497, 0.192, 9.22], [9.988, 9.17, 8.179], [6.169, 7.696, 6.766], [6.127, 0.39, 8.33], [6.448, 7.278, 9.924], [3.29, 5.296, 12.759], [9.416, 6.224, 5.408], [9.2, 7.764, 5.903], [9.919, 3.312, 10.106], [2.117, 5.003, 11.672], [7.669, 3.431, 14.436], [10.19, 8.722, 11.081], [1.178, 8.805, 10.387], [8.571, 9.499, 8.856], [10.389, 3.931, 8.704], [4.925, 3.27, 10.298], [8.237, 1.641, 9.158], [7.424, 3.862, 10.458], [1.832, 7.329, 10.536], [1.969, 10.065, 11.036], [9.216, 4.729, 6.062], [3.746, 9.859, 6.528], [6.428, 7.874, 8.389], [5.076, 3.48, 5.9], [2.205, 9.547, 5.988], [0.645, 10.102, 5.832], [0.906, 2.618, 6.163], [0.977, 9.071, 8.799], [0.717, 1.18, 5.36], [0.937, 5.08, 9.28], [3.995, 2.358, 6.429], [5.842, 6.102, 6.467], [2.51, 2.918, 6.037], [4.596, 0.791, 8.811], [4.41, 0.534, 10.36], [0.59, 2.769, 7.783], [10.373, 3.712, 5.486], [3.979, 9.546, 12.514], [10.183, 8.895, 5.137], [3.864, 6.78, 12.491], [5.923, 1.906, 12.334], [2.713, 5.153, 14.246], [9.781, 4.657, 22.041], [2.423, 3.53, 18.598], [6.141, 3.846, 15.882], [10.48, 3.122, 15.478], [1.032, 0.522, 22.334], [6.281, 8.431, 23.431], [2.777, 3.184, 23.433], [6.281, 9.904, 22.042], [4.576, 3.089, 19.999], [9.61, 1.844, 19.647], [6.28, 1.932, 21.848], [10.195, 3.747, 18.997], [2.983, 6.012, 18.353], [4.529, 1.888, 23.806], [1.03, 1.892, 23.806], [4.483, 0.555, 20.218], [6.26, 1.824, 19.67], [9.78, 3.186, 23.433], [2.782, 9.907, 22.047], [8.308, 4.7, 18.63], [6.277, 3.183, 23.433], [4.743, 8.422, 20.105], [1.03, 7.14, 23.807], [9.784, 8.435, 23.435], [1.104, 5.113, 18.376], [2.781, 1.935, 21.848], [7.34, 8.554, 15.795], [4.53, 0.521, 22.333], [4.528, 5.769, 22.326], [8.535, 9.226, 14.441], [6.284, 7.181, 21.844], [1.047, 6.365, 20.063], [8.026, 1.888, 23.804], [9.573, 7.602, 19.652], [2.712, 8.835, 18.523], [2.899, 1.842, 19.632], [8.031, 7.138, 23.8], [1.03, 5.774, 22.33], [6.307, 7.151, 19.648], [1.026, 4.335, 23.86], [9.435, 1.322, 17.666], [1.378, 0.269, 16.568], [4.55, 5.898, 20.23], [4.529, 4.329, 23.854], [4.448, 4.532, 18.605], [4.744, 9.782, 16.224], [9.786, 1.937, 21.85], [2.781, 8.433, 23.433], [3.686, 7.136, 15.662], [9.305, 0.52, 15.205], [6.355, 5.427, 18.403], [8.03, 0.722, 20.257], [8.029, 4.33, 23.856], [7.835, 3.115, 19.697], [9.783, 9.907, 22.046], [8.106, 6.002, 20.235], [3.628, 1.055, 17.882], [6.28, 4.654, 22.041], [2.986, 7.358, 19.787], [8.063, 3.86, 16.829], [4.532, 7.136, 23.8], [2.779, 7.184, 21.846], [9.791, 7.186, 21.847], [1.504, 5.534, 16.418], [8.029, 5.769, 22.329], [9.726, 6.206, 18.118], [2.777, 4.657, 22.044], [8.03, 0.519, 22.333], [4.532, 9.578, 23.858], [8.029, 9.579, 23.859], [1.033, 9.583, 23.863], [4.537, 9.657, 18.518], [4.135, 4.672, 16.467], [2.535, 8.97, 16.083], [1.016, 1.103, 20.076], [7.818, 8.395, 19.458], [6.29, 5.906, 15.459], [5.669, 7.649, 15.791], [10.118, 8.685, 15.657], [5.524, 7.865, 17.744], [5.678, 8.061, 13.799], [7.422, 5.302, 13.126], [5.28, 1.105, 16.513], [8.862, 2.427, 15.597], [4.672, 2.423, 15.315], [5.668, 2.953, 17.723], [10.04, 6.406, 15.752], [10.276, 10.169, 16.941], [6.984, 1.506, 15.999], [2.201, 2.398, 16.056], [10.328, 9.09, 18.534], [6.18, 0.402, 18.242]]}, "structure_after_r2SCAN": {"cell_angstrom": [10.5, 10.5, 29.0], "elements": "Si Si Si O O Si O Si O O O O O Si O Si O Si O O O Si O O Si O O O O O Si Si Si O Si Si O Si O O O O Si O Si O O O O O Si Si O O O Si Si O O O Si O O Si O O O O O O O O O O Hf O Hf Hf Hf O O Hf O O O O O O Hf Hf O Hf Hf O O Hf Hf O O Hf Hf Hf O O O Hf O Hf O Hf Hf O O O O O Hf O O Hf O O O O O O O O O O Hf O O O O O Hf O O Hf O O O Hf O Na O O O Nb O O O Na Nb Nb O O Na Nb O Na O O", "tags": "01111111100001010101110111110010001100111110011111000000000100001001011121112222112112211221212212122121211122121112112211112121121122212122222111111111111111111111", "positions_angstrom": [[6.223, 4.49, 6.505], [6.096, 4.193, 9.618], [8.52, 2.629, 10.405], [4.509, 4.118, 12.613], [8.007, 7.169, 10.483], [1.192, 5.825, 10.642], [10.233, 6.07, 11.352], [9.274, 7.388, 11.492], [8.782, 7.548, 13.019], [4.187, 0.811, 5.855], [7.568, 8.087, 5.957], [6.368, 3.982, 8.033], [7.666, 4.291, 5.758], [3.034, 5.527, 15.721], [9.73, 7.758, 7.438], [4.664, 2.691, 11.835], [4.166, 2.169, 8.049], [7.212, 0.859, 12.107], [9.373, 4.705, 7.692], [8.508, 1.83, 11.799], [3.352, 1.708, 12.141], [3.399, 0.165, 11.558], [4.89, 8.663, 6.31], [7.45, 10.356, 13.29], [4.838, 8.078, 12.445], [5.816, 5.76, 9.886], [5.61, 8.065, 11.005], [7.055, 10.471, 10.747], [3.679, 10.112, 8.148], [10.27, 10.38, 7.165], [7.497, 0.192, 9.213], [9.988, 9.17, 8.179], [6.169, 7.696, 6.766], [6.127, 0.39, 8.33], [6.477, 7.249, 9.909], [3.331, 5.264, 12.702], [9.416, 6.224, 5.408], [9.2, 7.764, 5.903], [9.931, 3.304, 10.103], [2.184, 4.967, 11.591], [7.646, 3.318, 14.351], [10.212, 8.671, 11.077], [1.196, 8.782, 10.382], [8.571, 9.499, 8.856], [10.389, 3.931, 8.704], [4.956, 3.225, 10.288], [8.243, 1.637, 9.151], [7.445, 3.843, 10.456], [1.869, 7.311, 10.484], [1.993, 10.029, 11.048], [9.216, 4.729, 6.062], [3.746, 9.859, 6.528], [6.428, 7.874, 8.389], [5.076, 3.48, 5.9], [2.205, 9.547, 5.988], [0.645, 10.102, 5.832], [0.906, 2.618, 6.163], [0.977, 9.071, 8.799], [0.717, 1.18, 5.36], [0.971, 5.063, 9.228], [3.995, 2.358, 6.429], [5.842, 6.102, 6.467], [2.51, 2.918, 6.037], [4.596, 0.791, 8.811], [4.413, 0.512, 10.351], [0.59, 2.769, 7.783], [10.373, 3.712, 5.486], [4.03, 9.509, 12.498], [10.183, 8.895, 5.137], [3.891, 6.752, 12.445], [5.949, 1.856, 12.323], [2.723, 5.093, 14.171], [9.823, 4.482, 21.963], [2.455, 3.358, 18.521], [6.136, 3.688, 15.806], [10.465, 2.966, 15.362], [1.074, 0.347, 22.256], [6.322, 8.255, 23.353], [2.818, 3.009, 23.356], [6.322, 9.729, 21.964], [4.606, 2.914, 19.928], [9.65, 1.68, 19.574], [6.322, 1.757, 21.771], [10.229, 3.574, 18.912], [3.016, 5.849, 18.271], [4.57, 1.712, 23.728], [1.072, 1.717, 23.729], [4.52, 0.38, 20.137], [6.305, 1.65, 19.594], [9.822, 3.011, 23.356], [2.824, 9.732, 21.97], [8.342, 4.525, 18.549], [6.319, 3.008, 23.355], [4.787, 8.241, 20.038], [1.072, 6.965, 23.729], [9.825, 8.26, 23.358], [1.134, 4.943, 18.304], [2.823, 1.759, 21.77], [7.39, 8.39, 15.778], [4.572, 0.345, 22.255], [4.57, 5.594, 22.249], [8.528, 9.096, 14.395], [6.325, 7.006, 21.766], [1.081, 6.19, 19.982], [8.068, 1.712, 23.727], [9.611, 7.42, 19.561], [2.764, 8.673, 18.46], [2.935, 1.671, 19.552], [8.073, 6.962, 23.722], [1.072, 5.598, 22.253], [6.35, 6.965, 19.58], [1.068, 4.159, 23.782], [9.47, 1.16, 17.601], [1.384, 0.133, 16.474], [4.581, 5.721, 20.152], [4.571, 4.153, 23.777], [4.468, 4.357, 18.54], [4.78, 9.603, 16.148], [9.828, 1.761, 21.772], [2.823, 8.258, 23.356], [3.72, 7.001, 15.636], [9.286, 0.375, 15.16], [6.385, 5.246, 18.334], [8.068, 0.554, 20.171], [8.07, 4.155, 23.778], [7.872, 2.943, 19.612], [9.825, 9.732, 21.969], [8.157, 5.817, 20.153], [3.648, 0.886, 17.801], [6.321, 4.479, 21.964], [3.024, 7.184, 19.712], [8.056, 3.683, 16.759], [4.574, 6.96, 23.722], [2.821, 7.009, 21.769], [9.833, 7.011, 21.77], [1.527, 5.37, 16.347], [8.071, 5.594, 22.251], [9.761, 6.027, 18.022], [2.819, 4.481, 21.967], [8.072, 0.344, 22.256], [4.574, 9.402, 23.78], [8.071, 9.404, 23.781], [1.074, 9.407, 23.786], [4.589, 9.486, 18.469], [4.138, 4.508, 16.38], [2.541, 8.812, 16.065], [1.055, 0.933, 20.0], [7.858, 8.208, 19.394], [6.288, 5.767, 15.399], [5.695, 7.518, 15.755], [10.155, 8.555, 15.524], [5.577, 7.693, 17.689], [5.735, 7.97, 13.764], [7.365, 5.328, 13.19], [5.263, 0.949, 16.435], [8.842, 2.297, 15.506], [4.652, 2.254, 15.231], [5.668, 2.791, 17.637], [10.061, 6.276, 15.691], [10.291, 10.021, 16.854], [6.965, 1.382, 15.91], [2.182, 2.289, 15.957], [10.354, 8.899, 18.422], [6.202, 0.25, 18.155]]}, "run_times": ["melt and quench of 2 cells with the learned potential PET-MAD, 64 runs (164 atoms): 2,143 to 8,063 s each on 4 vCPUs (AMD EPYC, Intel Xeon).", "r²SCAN relaxation, 127 runs (164 atoms): 98 to 1,112 s each on 16 vCPUs (AMD EPYC, Intel Xeon).", "HSE06 single point, 3 runs (164 atoms): 463 to 929 s each on 16 vCPUs (AMD EPYC, Intel Xeon)."]}